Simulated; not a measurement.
{"formula": "V6GaGe", "space_group": "Pm-3", "property": "altermagnetism and spin splitting", "method": {"name": "r²SCAN", "program": "dft", "known_error": "Its classing of a given order agreed with a second analysis for all 137 antiferromagnets in our tests, so it is as sure as the calculated order and structure."}, "caution": "The crystal's structure or ground state is in some doubt; see the notes after the results.", "values": {"is_altermagnet": false, "largest_spin_moment_within_a_sphere_μB": 0.96}, "structure": {"cell": {"a": 4.768}, "sites": [["V", "6f", 0.251, 0, 0.5], ["Ga", "1a", 0, 0, 0], ["Ge", "1b", 0.5, 0.5, 0.5]], "relaxed_in": "r²SCAN", "starting_structure": "a calculated one from the Materials Project"}, "ground_state": {"method": "r²SCAN", "program": "dft", "energy_above_hull_meV_per_atom": 25, "magnetic_order": "antiferromagnetic", "kind_of_order_is_decided_in_this_method": false}, "notes_on_the_results": {"notes": ["In the calculated order, spins are opposed in 2/3 of the V–V pairs at 2.37 Å and in 2/3 at 2.39 Å. The real crystal's pattern can be another.", "It isn't an altermagnet, since a translation takes one spin's atoms to the other's, which makes the two spins' bands the same at every k-point. None of the orders that were searched is one.", "The remaining notes are on the crystal's structure and ground state.", "The magnetic order is undecided, since the lowest states are too close to rank with confidence. DFT often gives a metal weak moments that the real one lacks, so this one's may not be real.", "In its magnetic order, a distortion shifts atoms by up to 0.01 Å, which is averaged out in the structure that is given."]}}